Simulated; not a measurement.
{"step": "CCF2* → CF2* + C*", "face": "Rh(100)", "about": "Part of a network of reactions for the thermal atomic layer deposition of Rh on itself. The slab was cut from the crystal at rev-vdW-DF2's lattice (a = 3.811 Å), and is 7.6 Å thick, with its lowest 60% of atoms held. In rev-vdW-DF2 its surface energy is 14% above that of the lowest face that was tried, (111). In rev-vdW-DF2's tests of this slab with Cl, CO and an adatom, a finer k-mesh than the energies' moved an energy of adsorption by up to 0.01 eV (0.6%), a wider cell (where the site was the same) by 0.007 eV (0.4%), and more held layers by 0.02 eV (1.1%), where the percentages are of those energies' mean size.", "method": "Plane-wave PAW DFT in our DFT code. rev-vdW-DF2 made the structures and vibrations, from starts that learned potentials proposed, and r²SCAN+rVV10, optB88-vdW and RPBE are single points on those structures. optB88-vdW is close kin to rev-vdW-DF2, so their agreement shows little, and RPBE has no dispersion, so it binds large fragments too weakly. A star marks what is adsorbed. Each fragment is alone in its cell on a clean face, where a film that grows is crowded and rough. Energies are electronic, with no zero-point energy unless they say so. The slab is Rh80, with its lowest 48 atoms held, in a cell of 1.16 nm² by 22.5 Å, with a dipole correction. Its k-mesh is 2×2 shifted for structures and 3×3 for energies, which are extrapolated from a Gaussian smearing of 0.2 eV. Each energy had a search for lower electronic states. rev-vdW-DF2's also tested for a magnet, and the other methods have spin only where it found one. Wavenumbers are with the slab held still, so by the reduced mass the stretch of a bond to one of its atoms is too low, by up to about half where that atom is much the lighter. Reactants and products are each at their lowest found, and apart, from runs that aren't among those timed here. Atoms count as bonded within 1.22 times the sum of their covalent radii plus 0.1 Å, and hollows of different stacking aren't told apart.", "search": "The learned potential PET-MAD began 18 scans and 40 guesses with the bonds half made, and refined the lowest, which it also tried at 24 other places. Another learned potential climbed from 32 copies of the lowest tops. DFT tried 1 of the lowest paths, and a lower one may exist. Moves between sites and conformers are taken to be faster than the step. One calculator jumped between all these structures, which is the likely cause of any warning on its trajectory's energy.", "known_errors": ["Against 15 barriers of small molecules on Ru, Rh, Ir and NiAl, derived from measurements (three are those of functionals that match molecular beams, one of them RPBE), the mean absolute error was 0.41 eV (46% of the mean size) in rev-vdW-DF2, 0.50 (55%) in r²SCAN+rVV10, 0.35 (39%) in optB88-vdW and 0.16 (18%) in RPBE. On average rev-vdW-DF2 put the 7 from the gas 0.56 eV (77%) too low, the 5 splittings on the surface 0.29 eV (31%) too low and the 3 recombinations 0.28 eV (22%) too high. In rev-vdW-DF2, 29 differences between them of over 0.2 eV (0.87 on average) were 58% off, and 86% had the right sign. So rev-vdW-DF2 missed our pass mark (0.2 eV and 25%, with differences under 50% off and 85% right in sign). RPBE met it. Trends between faces are barely tested. No measured case had a halogen, a precursor or a large ligand, or was on Mo or a silicide.", "A random 162 steps were searched again on PET-MAD alone, about three times as hard and from another seed. In rev-vdW-DF2 its top was over 0.1 eV lower (about 14% of a typical barrier) in 24, and that much higher in 11. Only 10 of the lower ones were converged saddles that lead to the products, and those were at most 0.5 eV lower.", "As a test of the program alone, VASP made r²SCAN+rVV10 single points on the same structures for 1099 steps of smaller fragments without spin. Its barriers differed from our DFT code's by a mean 0.004 eV (0.6% of their mean size), and by at most 0.03."], "outcome": "The top is a saddle that was converged on DFT's forces, with a negative curvature along its mode. DFT relaxations from its two sides gave the structures before and after it. Those could stop at 0.05 eV/Å, so either may be a shelf and no true minimum.", "top_above_the_reactants_eV": {"rev-vdW-DF2": 0.99, "r²SCAN+rVV10": 0.99, "optB88-vdW": 1.0, "RPBE": 0.96, "range": "0.04 eV, 4% of their mean size (0.01 eV without RPBE)"}, "reaction_energy_eV": {"rev-vdW-DF2": -0.6, "r²SCAN+rVV10": -0.73, "optB88-vdW": -0.56, "RPBE": -0.51, "range": "0.22 eV, 37% of their mean size (0.17 eV without RPBE)", "signs": "agree"}, "rates": {"about": "By transition-state theory, at kT/h over the highest in free energy of the top and the two sides, with no tunnelling, diffusion or count of equivalent paths. Where two fragments meet, a constant is per site, and is to be multiplied by both coverages. The adsorbate's atoms vibrate harmonically on a rigid slab, with imaginary modes and those under 50 cm⁻¹ raised to that, which understates the entropy of what is loosely bound.", "°C": [200, 300, 400], "forward": {"rev-vdW-DF2_zero_point_change_to_the_top_eV": -0.06, "rev-vdW-DF2_prefactor_over_the_top_at_300_°C_per_s": "1.5e+13", "log10_rate_constant_per_s": {"rev-vdW-DF2": [3.3, 5.1, 6.3], "r²SCAN+rVV10": [3.2, 5.0, 6.3], "optB88-vdW": [3.2, 5.0, 6.2], "RPBE": [3.6, 5.3, 6.5], "range": [0.4, 0.3, 0.3], "range_without_RPBE": [0.1, 0.1, 0.1]}}, "backward": {"rev-vdW-DF2_zero_point_change_to_the_top_eV": -0.01, "rev-vdW-DF2_prefactor_over_the_top_at_300_°C_per_s": "9.9e+12", "log10_rate_constant_per_s": {"rev-vdW-DF2": [-3.7, -0.8, 1.3], "r²SCAN+rVV10": [-5.2, -2.0, 0.3], "optB88-vdW": [-3.5, -0.6, 1.4], "RPBE": [-2.5, 0.2, 2.2], "range": [2.7, 2.2, 1.9], "range_without_RPBE": [1.7, 1.4, 1.1]}}}, "in_rev-vdW-DF2": {"apart": {"CCF2*": "C to 4 Rh; C to 1 Rh", "C*": "C to 5 Rh", "CF2*": "C to 2 Rh"}, "along_the_path": {"before": {"eV_against_the_top_on_the_structures_mesh": -0.96, "parting_C1–C2_Å": 1.43, "bonded": "C to 4 Rh; C to 1 Rh"}, "top": {"eV_against_the_top_on_the_structures_mesh": 0.0, "parting_C1–C2_Å": 2.0, "bonded": "C to 4 Rh; C to 1 Rh"}, "after": {"eV_against_the_top_on_the_structures_mesh": -0.94, "parting_C1–C2_Å": 3.14, "bonded": "C to 5 Rh; C to 1 Rh"}}, "at_the_top": {"bonds_to_the_slab_Å": {"C1–Rh(s)": [2.0, 2.0, 2.02, 2.11], "C2–Rh(s)": [1.93]}, "own_bonds_Å": {"C2–F3": 1.33, "C2–F4": 1.33}, "bader_charge_e": -0.55, "bader_charges_e": {"C1": -0.5, "C2": 1.2, "F3": -0.63, "F4": -0.63}, "work_function_eV": {"clean": 5.37, "with_it": 5.36}, "d_band_centre_of_the_bonded_atoms_when_clean_eV": -1.69, "largest_move_of_a_slab_atom_Å": 0.25, "wavenumbers_cm-1": "509i 58 101 111 260 268 389 465 501 633 1083 1109", "structure_Å": "C1 0.00 0.00 0.72; C2 1.04 -1.05 2.07; F3 1.74 -0.24 2.85; F4 0.24 -1.75 2.85; Rh(s) -1.31 -1.36 0.07; Rh(s) -1.36 1.36 0.11; Rh(s) 1.45 -1.45 0.23; Rh(s) 1.36 1.31 0.07"}}, "run_times": ["a search for a fragment's poses with the learned potential PET-MAD (84 atoms): 341 s on 16 vCPUs (Intel Xeon).", "a search for a step's saddles with the learned potential PET-MAD (84 atoms): 378 s on 16 vCPUs (AMD EPYC).", "rev-vdW-DF2 search for a saddle and its ends in our DFT code, with the learned potential PET-MAD choosing the steps (84 atoms): 1,035 s on 16 vCPUs (Intel Xeon).", "rev-vdW-DF2 relaxation of a slab in our DFT code (80 atoms): 67 s on 16 vCPUs (Intel Xeon).", "rev-vdW-DF2 single point on a slab in our DFT code, with a search for lower electronic states, 3 runs (80 to 84 atoms): 26 to 531 s each on 16 vCPUs (AMD EPYC).", "r²SCAN+rVV10 single point on a slab in our DFT code, with a search for lower electronic states, 2 runs (80 to 84 atoms): 263 to 309 s each on 16 vCPUs (AMD EPYC, Intel Xeon).", "optB88-vdW single point on a slab in our DFT code, with a search for lower electronic states, 2 runs (80 to 84 atoms): 56 to 98 s each on 16 vCPUs (AMD EPYC, Intel Xeon).", "RPBE single point on a slab in our DFT code, with a search for lower electronic states, 2 runs (80 to 84 atoms): 41 to 71 s each on 16 vCPUs (Intel Xeon).", "searches for saddles and their ends with a learned potential, and not DFT (84 atoms): 15 s on one shared H100.", "rev-vdW-DF2 force constants of an adsorbate by finite differences in our DFT code (84 atoms): 1,421 s on 16 vCPUs (Intel Xeon)."]}